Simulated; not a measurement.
{"formula": "PdAu6Zn", "space_group": "I4/mmm", "property": "plasma frequency and Fermi velocity", "method": {"name": "r²SCAN", "program": "The DFT code and BoltzTraP2 26.3.1", "known_error": "In our tests on 28 metals, its plasma frequencies missed the measured ones by 13% in the median and were mostly too high, most of all in the magnets Fe and FeSn, at 1.7 and 2.6 times the measured."}, "notes": ["BoltzTraP2 interpolated the bands from 6664 irreducible k-points. The sums over the Fermi surface are at 300 K, without spin–orbit coupling. The plasma frequency is Drude's, unscreened. All electrons are taken to have one mean free path λ, which isn't calculated. Correlations that make electrons heavier are left out."], "values": {"plasma_frequency_eV": 7.24, "rms_fermi_velocity_1e5_m_per_s": 10.2, "resistivity_times_mean_free_path_1e-16_ohm_m2": 10.2, "lowest_plasma_frequency_eV": 7.07, "highest_plasma_frequency_eV": 7.32, "resistivity_times_mean_free_path_along_best_axis_1e-16_ohm_m2": 10.1, "resistivity_times_mean_free_path_along_worst_axis_1e-16_ohm_m2": 10.2}, "structure": {"cell": {"a": 4.01, "c": 16.669}, "sites": [["Pd", "2a", 0, 0, 0], ["Au", "4e", 0, 0, 0.2463], ["Au", "8g", 0, 0.5, 0.1185], ["Zn", "2b", 0, 0, 0.5]], "relaxed_in": "r²SCAN", "starting_structure": "a calculated one from the Alexandria database"}, "ground_state": {"method": "r²SCAN", "program": "dft", "energy_above_hull_meV_per_atom": 24, "magnetic_order": "none"}, "notes_on_the_results": {"notes": ["The plasma frequency is 7.32 eV in the ab plane and 7.07 along c, with a root mean square of 7.24. On their own k-mesh, these sums have 0.32 states per eV and atom at the Fermi level.", "The resistivity times λ is 10.2 × 10⁻¹⁶ Ω m² in the ab plane and 10.1 along c, with a harmonic mean of 10.2."]}, "run_times": {"this_property": ["r²SCAN single point with band energies, 2 runs (8 atoms, 400 k-points): 19 s (bands at 60 k-points) and 26 s (bands at 157 k-points) on 4 vCPUs (AMD EPYC).", "r²SCAN single point with band energies, 16 runs (8 atoms, 400 k-points): from 14 s (bands at 351 k-points) to 25 s (bands at 1,110 k-points) on 16 vCPUs, summing to 4.8 min.", "BoltzTraP2, band interpolation and Boltzmann transport, 5 runs (8 atoms, 6 bands): from 11 s (60 irreducible k-points) to 46 s (2,436 irreducible k-points) on 4 vCPUs (AMD EPYC), summing to 96 s.", "BoltzTraP2, band interpolation and Boltzmann transport (8 atoms, 6 bands, 6,664 irreducible k-points): 3.9 min on 32 vCPUs (AMD EPYC).", "Together these used 3.5 vCPU-hours."]}}